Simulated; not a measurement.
{"formula": "Cs2SrV3F12", "space_group": "C2/m", "property": "magnetocrystalline anisotropy and orbital moments", "method": {"name": "r²SCAN with spin–orbit coupling, in the projected form, by second variation, without the spins' canting", "program": "dft", "known_error": "Our tests hardly cover such a crystal, and so don't give its error. r²SCAN has no unique form for spins that can tilt. On 60 random magnets with small cells, in the DFT code but with older PAW data and coarser k-meshes, the spin–orbit part in its multicollinear form, which we trust less, differed from the projected form's by a median of 21%, and had the other sign for 6."}, "notes": ["These values belong to the calculated collinear order, which may well not be the real one, and another order would have others.", "An element's sites are numbered as they come in the structure.", "The remaining notes are on the crystal's structure and ground state.", "In our tests on five chlorides and bromides, the gap in r²SCAN with a U was up to 1.5 eV too narrow. We have tested no fluoride, whose gap may be several eV too narrow.", "r²SCAN+U can choose the wrong magnetic order, or give one to a crystal that really has none.", "With a U, an order of the d orbitals can distort a crystal far more than it really does."], "caution": "Some of these results are doubtful; see the notes after them.", "structure": {"cell": {"a": 12.788, "b": 7.5, "c": 7.748, "beta": 126.12}, "sites": [["Cs", "4i", 0.3944, 0, 0.6382], ["Sr", "2a", 0, 0, 0], ["V", "2c", 0, 0, 0.5], ["V", "4e", 0.25, 0.25, 0], ["F", "4i", 0.1002, 0, 0.3725], ["F", "4i", 0.2426, 0, 0.0841], ["F", "8j", 0.1171, 0.2012, 0.7009], ["F", "8j", 0.1165, 0.288, 0.0375]], "relaxed_in": "r²SCAN+U (U = 1 eV on V)", "starting_structure": "a calculated one from the Alexandria database"}, "values": {"anisotropy_constant_MJ_per_m3": 0.044, "anisotropy_energy_meV_per_magnetic_atom": 0.028, "easy_axis": "[0.41 0 1]", "hard_axis": "b", "direction_is_clear_of_the_known_error": false, "spin_magnetisation_T": 0.27, "orbital_moments_μB": {"spins along [0.41 0 1]": {"V2": -0.037, "V1": -0.036}, "spins along [4 0 −1]": {"V2": -0.04, "V1": -0.035}}}, "ground_state": {"method": "r²SCAN+U", "program": "dft", "energy_above_hull_meV_per_atom": 11, "magnetic_order": "ferromagnetic", "kind_of_order_is_decided_in_this_method": false}, "notes_on_the_results": {"notes": ["These values may be far off, even in sign, since it is an insulator whose V has 2 of one spin's d orbitals, and none of the other's, over 80% full.", "Spin–orbit coupling is added to the collinear state by second variation. In r²SCAN the spin moments within atomic spheres are V2 1.63, V1 2.03, F2 0.03 μB. This calculation leaves out the U, so its moments and gap differ from the ground state's. Without spin–orbit coupling, and on a rough k-mesh, the gap is about 0.2 eV.", "The easiest direction comes out as [0.41 0 1]. Spins along [4 0 −1] cost 0.0275 meV per magnetic atom more, and along b, the hardest, 0.1047. The barrier between the first two is K = 0.044 MJ/m³. K is less than semilocal functionals usually miss by in an insulator, so which direction is easier isn't settled.", "In meV per magnetic atom, the energy along [4 0 −1] less that along [0.41 0 1] is made of +0.0141 from spin–orbit coupling in second variation and +0.0134 from the dipolar fields between the atoms (without a sample's shape). Half the change in each element's spin–orbit energy is Cs +0.0005, Sr +0.0013, V +0.0096, F +0.0026. That splits what two elements cause together equally between them, and would add up to the first part if second order were exact.", "Orbital moments are means over a site's atoms, projected on orthogonalised (Löwdin) atomic orbitals, in second variation, and positive where parallel to the atom's spin.", "The anisotropy field 2|K|/M would be 0.41 T and the hardness 0.87, but no field, magnetic hardness or energy product is given as a value, since K's sign isn't settled.", "The dipolar part is summed over the spin density of the run without spin–orbit coupling. It leaves out each atom's field on itself, taking an atom to be all the points that lie nearest to it. With touching spheres as the atoms, it would be +0.0151 meV per magnetic atom, in place of +0.0134.", "In its projected form, r²SCAN sees the spin density only along the direction that is being tested, so a tilt of the spins away from that direction has no exchange field. Symmetry lets the spins cant when they lie along some of these directions. The projected form leaves out the energy of that canting, which can exceed the whole anisotropy, and reverse its sign. Second variation in the multicollinear form, which includes canting but can also give an ion a false anisotropy, above all one of spin ½, would make the whole energy along [4 0 −1] less that along [0.41 0 1] +0.044 meV per magnetic atom, in place of +0.028.", "The finest k-mesh has 480 points, with a smearing of 0.05 eV. The directions are compared by their free energies at that smearing. The PAW data and the cutoff, of 627 eV, are the defaults of the DFT code.", "The anisotropy is for 0 K, and includes the dipolar energy. We haven't tested the orbital moments against measurements. The anisotropy belongs to the distorted crystal, and can be quite different in space group R-3m, with which the relaxation began.", "The remaining notes are on the crystal's structure and ground state.", "The crystal's relaxation moved far from the starting structure.", "The crystal's relaxation began in space group R-3m with 18 atoms in the primitive cell, and didn't keep that symmetry.", "The magnetic order is undecided, since the lowest states are too close to rank with confidence."]}, "run_times": {"this_property": ["r²SCAN single point (18 atoms, 60 k-points, spin-polarised): 47 s on 4 vCPUs (Intel Xeon).", "NumPy and SciPy, dipolar sum over the spin density: 22 s on 4 vCPUs (Intel Xeon).", "r²SCAN single point with force-theorem magnetic anisotropy, continued from the converged state, 3 runs (18 atoms, 60 k-points, spin-polarised): from 67 s to 6.0 min (480-point k-mesh for the non-self-consistent bands) on 4 vCPUs (Intel Xeon), summing to 11 min.", "Together these used 48 vCPU-minutes."]}}